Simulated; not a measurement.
{"formula": "K3Cr(CN)6", "space_group": "P2_1/c", "property": "orbital make-up of the electronic states", "method": {"name": "r²SCAN, with Löwdin's projections of the states", "program": "our DFT code", "known_error": "In our tests on 61 crystals, our DFT code and VASP agreed within 0.05 eV on a centre and 1 point on a share nine times in ten, but another choice of orbitals often changes a share by 10 to 60% of itself, and typically moves a centre by 0.1 eV, or by 0.3 for an early metal's d and 0.7 for a metal's p."}, "notes": ["Our DFT code projects the states on free atoms' orbitals, made orthogonal by Löwdin's method, and our own script averages over energy, so counts and shares are approximate.", "A shell's centre is the mean energy of the middle 80% of its filled states, over all its element's atoms, and its marks are the means around their 10% and 90% points. Its count includes its share of the bonds, so a formally empty shell has one too.", "What a shell has below the lowest energy that is counted, as in the 2s bands of N, O and F, is left out, so its count can be short.", "Energies are from the valence-band top, and states are counted down to −12 eV, or −17 for K 3p. A shell may have gaps between its marks, so its centre is a mean and needn't be a level. Weight in a distant band can pull a mark far out, and the centre too.", "The shares of the highest filled and the lowest empty state are means over any states that are degenerate with them. Those within 0.3 eV can differ, since a flatter band nearby can outweigh that state.", "The rest of the states lies in shells that aren't named, such as most elements' outer s, or in no orbital, as between the atoms. Most metals' empty p shells aren't projected on, so their neighbours' counts and shares take in part of that weight.", "The remaining notes are on the crystal's structure and ground state.", "r²SCAN can choose the wrong magnetic order, or give one to a crystal that really has none."], "caution": "The crystal's structure or ground state is in some doubt; see the notes after the results.", "values": {"filled_shells": {"K 3p": {"electrons_per_atom": 6.0, "centre_eV": -11.36, "lower_mark_eV": -11.4, "upper_mark_eV": -11.3}, "Cr 3d": {"electrons_per_atom": 4.6, "centre_eV": -1.5, "lower_mark_eV": -4.6, "upper_mark_eV": 0.0}, "C 2p": {"electrons_per_atom": 2.5, "centre_eV": -2.58, "lower_mark_eV": -5.1, "upper_mark_eV": -1.5}, "N 2p": {"electrons_per_atom": 3.6, "centre_eV": -2.29, "lower_mark_eV": -4.2, "upper_mark_eV": -1.3}}, "shares_within_0.3_eV_of_the_valence_band_top_percent": {"Cr 3d": 76, "N 2p": 22, "C 2p": 2, "the rest": 1}, "shares_within_0.3_eV_of_the_conduction_band_bottom_percent": {"Cr 3d": 64, "N 2p": 27, "C 2p": 7, "the rest": 2}, "shares_of_the_highest_filled_state_percent": {"Cr 3d": 74, "N 2p": 24, "C 2p": 2, "the rest": 1}, "shares_of_the_lowest_empty_state_percent": {"Cr 3d": 58, "N 2p": 29, "C 2p": 10, "the rest": 3}, "other_spins_edge_below_the_valence_band_top_eV": 1.17, "other_spins_edge_above_the_conduction_band_bottom_eV": 2.09, "top_and_bottom_have_opposite_spins": true}, "structure": {"cell": {"a": 8.455, "b": 13.637, "c": 13.535, "beta": 128.56}, "sites": [["K", "4e", 0.107, 0.2394, 0.4799], ["K", "4e", 0.1458, 0.0025, 0.7717], ["K", "4e", 0.3341, 0.5009, 0.7101], ["Cr", "4e", 0.3951, 0.7434, 0.019], ["C", "4e", 0.167, 0.6599, 0.4639], ["C", "4e", 0.22, 0.6815, 0.8422], ["C", "4e", 0.2859, 0.6491, 0.0817], ["C", "4e", 0.373, 0.1473, 0.4188], ["C", "4e", 0.4344, 0.1893, 0.8082], ["C", "4e", 0.4868, 0.1562, 0.033], ["N", "4e", 0.0392, 0.6055, 0.4365], ["N", "4e", 0.1202, 0.6461, 0.7421], ["N", "4e", 0.2261, 0.6001, 0.1225], ["N", "4e", 0.2363, 0.0954, 0.3796], ["N", "4e", 0.3414, 0.146, 0.7134], ["N", "4e", 0.4156, 0.0979, 0.0577]], "relaxed_in": "r²SCAN", "starting_structure": "a measured one from the Crystallography Open Database"}, "ground_state": {"method": "r²SCAN", "program": "our DFT code", "energy_above_hull_meV_per_atom": 158, "magnetic_order": "ferromagnetic", "kind_of_order_is_decided_in_this_method": false}, "notes_on_the_results": {"notes": ["The highest energy at which K 3p holds most of the states is −11.24 eV, and the next band begins 4.45 eV above that.", "The remaining notes are on the crystal's structure and ground state.", "The crystal's relaxation began in space group P-1 with 64 atoms in the primitive cell, and ended within 0.03 Å of the higher symmetry of space group P2_1/c.", "The magnetic order is undecided, since the lowest states are too close to rank with confidence.", "Without a U, the gap in r²SCAN of a compound with moments on an open d shell can be several times too narrow."]}, "run_times": {"this_property": ["Our DFT code, r²SCAN single point with density of states (64 atoms, 3×3×3 k-mesh, 168-point k-mesh for the density of states, spin-polarised): 20 min on 16 vCPUs (Intel Xeon)."]}}